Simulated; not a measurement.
{"formula": "BaRu2Ga3", "space_group": "Cmcm", "property": "magnetic ground state among collinear orders", "method": {"name": "r²SCAN", "program": "dft", "known_error": "On metals with no moment on V to Ni or in an f shell in our tests, it told rightly whether a magnet has a net moment or is an antiferromagnet in 4 of 7, gave moments to 7 of 18 that have no magnetic order, and made weak magnets' moments several times too large. Its competing phases and elements may have used any of our builds. Put on one zero, their energies agreed within 0.13 meV per atom in nine of ten, but about one magnetic run in fifty ended in another state."}, "notes": ["The moments are spins alone, and a site's is that within a sphere whose radius is about 0.4 of its atom's shortest bond."], "caution": "Some of these results are doubtful; see the notes after them.", "values": {"magnetic_order": "antiferromagnetic", "kind_of_order_is_decided_in_this_method": false, "net_moment_μB_per_formula_unit": 0.0, "site_moments_μB": {"Ru": [0.28, -0.28]}, "list_of_orders": [{"order": "the ground state's order (spins opposed in all of the Ru–Ru pairs at 4.06 Å)", "energy_meV_per_magnetic_atom": -1.1}, {"order": "spins opposed in 1/3 of the Ru–Ru pairs at 4.06 Å (0.2 μB on Ru)", "energy_meV_per_magnetic_atom": -0.7}, {"order": "no moments", "energy_meV_per_magnetic_atom": 0}]}, "structure": {"cell": {"a": 10.654, "b": 7.816, "c": 5.667}, "sites": [["Ba", "4c", 0, 0.1491, 0.25], ["Ru", "8e", 0.3072, 0, 0], ["Ga", "4c", 0, 0.5639, 0.25], ["Ga", "8g", 0.2061, 0.7731, 0.25]], "relaxed_in": "r²SCAN", "starting_structure": "a calculated one from the Alexandria database"}, "ground_state": {"method": "r²SCAN", "program": "dft", "energy_above_hull_meV_per_atom": 37}, "notes_on_the_results": {"notes": ["By their coarse meshes of k-points, the list's energies can be several meV off.", "The magnetic order is undecided, since the lowest states are too close to rank with confidence. The values are for one of them. Spins are parallel out to 2.83 Å, and opposed in all of the Ru–Ru pairs at 4.09 Å and in all at 4.11 Å. The spins form alternating (110) layers, 2.4 to 3.9 Å apart. Only some starts reach its moments, and DFT often gives such a metal moments that the real one lacks, so this one's may not be real.", "This is the lowest state found from 19 collinear starts. The list's distances and energies, per Ru, are from rougher runs with fewer k-points, on the structure relaxed from parallel spins. With the two compared states relaxed and with the full k-points, this state lies 2.3 meV per Ru below the state without moments."]}}